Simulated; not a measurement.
{"formula": "Rb5H4Cl", "space_group": "Immm", "property": "effective masses", "method": {"name": "r²SCAN+rVV10 without spin–orbit coupling or phonons, as the bare bands' conductivity masses, averaged over each edge's carriers at 300 K", "program": "The DFT code and BoltzTraP2 26.3.1", "known_error": "In our tests against HSE06 with spin–orbit coupling, r²SCAN's mean masses were 8% off for the electrons of 12 semiconductors and 13% off for the holes of nine, which were mostly too light."}, "notes": ["A carrier's mass is the harmonic mean over directions.", "The distance to the next band is the least at one k-point, among the states within 0.1 eV of the edge.", "Coordinates of k are in the reciprocal axes of the conventional cell.", "The remaining notes are on the crystal's structure and ground state.", "The gap in r²SCAN+rVV10 is typically 20 to 30% too narrow, by our tests."], "structure": {"cell": {"a": 4.288, "b": 6.205, "c": 21.562}, "sites": [["Rb", "2a", 0, 0, 0], ["Rb", "4i", 0, 0, 0.1986], ["Rb", "4i", 0, 0, 0.3886], ["H", "4j", 0.5, 0, 0.1028], ["H", "4j", 0.5, 0, 0.2952], ["Cl", "2d", 0.5, 0, 0.5]], "relaxed_in": "r²SCAN+rVV10", "starting_structure": "a calculated one from the Alexandria database"}, "values": {"electron_mass_mₑ": 0.65, "electron_masses_by_direction_mₑ": {"along b": 0.61, "along a": 0.65, "along c": 0.7}, "electron_density_of_states_mass_mₑ": 1.1, "effective_density_of_conduction_states_at_300_K_per_cm3": 2.9e+19, "conduction_bottom_at": "near k = (0, 0.5, 0)", "distance_to_the_next_conduction_band_eV": 0.09, "hole_mass_mₑ": 1.9, "hole_masses_by_direction_mₑ": {"along a": 1.2, "along b": 1.7, "along c": 8.4}, "hole_density_of_states_mass_mₑ": 3.3, "effective_density_of_valence_states_at_300_K_per_cm3": 1.5e+20, "valence_top_at": "zone-boundary point k = (0.5, 0.5, 0.5)", "distance_to_the_next_valence_band_eV": 0.07}, "ground_state": {"method": "r²SCAN+rVV10", "program": "dft", "energy_above_hull_meV_per_atom": 14, "magnetic_order": "none"}, "run_times": {"this_property": ["r²SCAN+rVV10 single point with band energies, 6 runs (10 atoms, 36 k-points): from 5 s (bands at 48 k-points) to 14 s (bands at 320 k-points) on 16 vCPUs (Intel Xeon), summing to 52 s.", "BoltzTraP2, band interpolation and Boltzmann transport (10 atoms, 6 bands, 521 irreducible k-points): 20 s on 4 vCPUs (AMD EPYC).", "Together these used 15 vCPU-minutes."]}}